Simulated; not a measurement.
{"formula": "K3Nb2AsSe11", "space_group": "Cc", "property": "an insulator's band gap by Slater's half-occupation idea, a semilocal stand-in for GW", "method": {"name": "the DFT-1/2 method, starting from the crystal as relaxed in r²SCAN+rVV10", "program": "VASP 6.6.1; Quantum ESPRESSO 7.5 for the free atoms' tabulated potentials", "run_in": "PBEsol-1/2", "in_general": "Ferreira, Marques and Teles's method (2008) adds to PBEsol the change in an atom's potential on losing half an electron, cut off to give the widest gap. It is self-consistent, without spin–orbit coupling. Against Tran and Blaha's measured gaps (2017), ours average 0.3 eV too wide for 32 semiconductors (at worst 1.0), and too narrow for five wide-gap oxides (0.5), seven wide-gap halides (1.0), and copper(I) oxide and halides (0.9). Quantum ESPRESSO's atomic code gives that change in the potential, and VASP the levels. Our own scripts trim the change, add it to the PAW data, choose the shells and radii, and find the band edges.", "caveats": ["Its base functional and its rule for d shells were kept here partly because the alternatives overshot measured gaps further, and this crystal may have been among those compared."]}, "caution": "Some of these results are doubtful; see the notes after them.", "values": {"band_gap_in_PBEsol-1/2_in_eV": 1.35, "excess_of_the_least_direct_gap_over_the_band_gap_in_PBEsol-1/2_in_eV": 0.05}, "structure": {"cell": {"a": 14.928, "b": 12.868, "c": 9.944, "beta": 100.68}, "sites": [["K", "4a", 0, 0.0687, 0], ["K", "4a", 0.1174, 0.4192, 0.7527], ["K", "4a", 0.2453, 0.0758, 0.6643], ["Nb", "4a", 0.1996, 0.2265, 0.2715], ["Nb", "4a", 0.3851, 0.2927, 0.0865], ["As", "4a", 0.4619, 0.1501, 0.8164], ["Se", "4a", 0.0391, 0.1704, 0.6717], ["Se", "4a", 0.0881, 0.3115, 0.0707], ["Se", "4a", 0.1184, 0.3494, 0.4265], ["Se", "4a", 0.127, 0.0751, 0.3305], ["Se", "4a", 0.2031, 0.2017, 0.0107], ["Se", "4a", 0.2995, 0.4658, 0.0251], ["Se", "4a", 0.3088, 0.4064, 0.2503], ["Se", "4a", 0.3334, 0.2465, 0.4824], ["Se", "4a", 0.3695, 0.1548, 0.293], ["Se", "4a", 0.393, 0.3168, 0.8251], ["Se", "4a", 0.3957, 0.0916, 0.0096]], "relaxed_in": "r²SCAN+rVV10", "starting_structure": "a measured one from the Crystallography Open Database"}, "notes_on_the_results": {"notes": ["Band gap in PBEsol-1/2, by VASP, on the structure that r²SCAN+rVV10 gave: 1.35 eV, indirect, from a point near k = (0.4, 0, 0.38) to a point near k = (0.85, 0, −0.58). At their nearest, the two edges' k-points lie 0.20 Å⁻¹ apart. The least direct gap is 1.40 eV, at a point near k = (0.63, 0.06, 0.4). Here k is in the reciprocal axes of the conventional cell.", "In plain PBEsol, the valence top's projection on the atoms' orbitals is 84% Se p. A quarter of an electron was taken from Se 4p, since its atoms are bonded to corrected atoms and share the hole with them.", "The radius was scanned on a coarser k-mesh, where plain PBEsol gives a gap of 1.17 eV. With Se 4p's potential cut off at 1.66, 1.94 and 2.27 Å, the gap is 1.34, 1.34 and 1.25 eV, so 1.80 Å was taken, at the peak of a curve through those.", "With the correction, the projection is 86% Se p at the valence top, and 53% Se p, 21% Nb d and 11% As p at the conduction bottom. Both edges have much Se p in them. The correction lowers all of a shell's orbitals alike, so the method is unreliable for such a gap.", "Band gap in r²SCAN+rVV10 itself, by our DFT code in the ground state: 1.42 eV, indirect, from a point near k = (0, 0.6, 0) to a point near k = (0.85, 0, −0.54)."], "on_the_method": {"caveats": ["With the correction, the projection is 86% Se p at the valence top, and 53% Se p, 21% Nb d and 11% As p at the conduction bottom. Both edges have much Se p in them. The correction lowers all of a shell's orbitals alike, so the method is unreliable for such a gap."]}}, "run_times": {"this_calculation": ["VASP, PBEsol-1/2 ground state and band-edge search, with the coarser runs that choose the correction (34 atoms, 12 k-points): 60 min on 16 vCPUs (Intel Xeon)."]}}